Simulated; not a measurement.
{"formula": "KHgBrF2", "space_group": "P2_1/m", "property": "orbital make-up of the electronic states", "method": {"name": "r²SCAN+rVV10, with Löwdin's projections of the states", "program": "our DFT code", "known_error": "In our tests on 61 crystals, our DFT code and VASP agreed within 0.05 eV on a centre and 1 point on a share nine times in ten, but another choice of orbitals often changes a share by 10 to 60% of itself, and typically moves a centre by 0.1 eV, or by 0.3 for an early metal's d and 0.7 for a metal's p."}, "notes": ["Our DFT code projects the states on free atoms' orbitals, made orthogonal by Löwdin's method, and our own script averages over energy, so counts and shares are approximate.", "A shell's centre is the mean energy of the middle 80% of its filled states, over all its element's atoms, and its marks are the means around their 10% and 90% points. Its count includes its share of the bonds, so a formally empty shell has one too.", "What a shell has below the lowest energy that is counted, as in the 2s bands of N, O and F, is left out, so its count can be short.", "Energies are from the valence-band top, and states are counted down to −12 eV, or −17 for K 3p and Hg 5d. A shell may have gaps between its marks, so its centre is a mean and needn't be a level. Weight in a distant band can pull a mark far out, and the centre too.", "The shares of the highest filled and the lowest empty state are means over any states that are degenerate with them. Those within 0.3 eV can differ, since a flatter band nearby can outweigh that state.", "These states are calculated without spin–orbit coupling, which would split Br 4p and Hg 5d.", "The remaining notes are on the crystal's structure and ground state.", "The gap of a halide in r²SCAN+rVV10 is typically 25 to 35% too narrow, by our tests."], "caution": "Some of these results are doubtful; see the notes after them.", "values": {"filled_shells": {"K 3p": {"electrons_per_atom": 6.0, "centre_eV": -10.51, "lower_mark_eV": -10.6, "upper_mark_eV": -10.4}, "Hg 5d": {"electrons_per_atom": 9.9, "centre_eV": -4.45, "lower_mark_eV": -5.4, "upper_mark_eV": -1.9}, "Br 4p": {"electrons_per_atom": 5.5, "centre_eV": -1.06, "lower_mark_eV": -3.4, "upper_mark_eV": -0.2}, "F 2p": {"electrons_per_atom": 5.8, "centre_eV": -1.91, "lower_mark_eV": -4.6, "upper_mark_eV": -0.8}}, "shares_within_0.3_eV_of_the_valence_band_top_percent": {"Br 4p": 53, "F 2p": 30, "Hg 5d": 14, "the rest": 3}, "shares_within_0.3_eV_of_the_conduction_band_bottom_percent": {"Br 4p": 15, "F 2p": 10, "Hg 5d": 3, "the rest": 72}, "shares_of_the_highest_filled_state_percent": {"Br 4p": 54, "F 2p": 27, "Hg 5d": 15, "the rest": 3}, "shares_of_the_lowest_empty_state_percent": {"Br 4p": 13, "F 2p": 9, "Hg 5d": 3, "the rest": 75}}, "structure": {"cell": {"a": 6.326, "b": 4.493, "c": 8.05, "beta": 100.14}, "sites": [["K", "2e", 0.1984, 0.25, 0.4096], ["Hg", "2e", 0.189, 0.25, 0.9096], ["Br", "2e", 0.5356, 0.25, 0.7984], ["F", "2e", 0.9791, 0.25, 0.647], ["F", "2e", 0.986, 0.25, 0.0993]], "relaxed_in": "r²SCAN+rVV10", "starting_structure": "a calculated one from the Alexandria database"}, "ground_state": {"method": "r²SCAN+rVV10", "program": "our DFT code", "energy_above_hull_meV_per_atom": 32, "magnetic_order": "none"}, "notes_on_the_results": {"notes": ["The highest energy at which K 3p holds most of the states is −10.41 eV, and the next band begins 4.65 eV above that.", "The rest of the states lies in shells that aren't named, such as most elements' outer s, or in no orbital, as between the atoms. At the conduction-band bottom it is so large that the named shells are a poor description. Most metals' empty p shells aren't projected on, so their neighbours' counts and shares take in part of that weight."]}, "run_times": {"this_property": ["Our DFT code, r²SCAN+rVV10 single point with density of states (10 atoms, 96 k-points, 819-point k-mesh for the density of states): 29 s on 16 vCPUs (Intel Xeon)."]}}